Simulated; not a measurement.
{"formula": "Sc2HfVO6", "space_group": "R3", "property": "dielectric response", "method": {"name": "r²SCAN+U (U = 1 eV on V) finite displacements for the vibrations and the Born charges, by forces and Berry phases, and HSE06 perturbation theory for the electronic permittivity, at 0 K, in its magnetic order and averaged over that order's domains", "program": "dft", "known_error": "In our tests of this method on magnetic insulators in which HSE06 gave a value, most of them with a U, the electronic permittivity was typically 5% from the measured one (12 crystals, whose mean errors reached 10%), and the static one typically 7% (15, many measured at room temperature, whose mean errors reached 21%)."}, "notes": ["Perturbation theory here doesn't take r²SCAN with spin, so the electronic permittivity is HSE06's, on the same structure.", "The indices and the reflectance, at normal incidence, hold well below the gap and above the vibrations, and the polarisability is by Clausius and Mossotti's relation. A single permittivity is a mean over directions, and the single index and the reflectance follow from the mean electronic permittivity. The principal indices are listed lowest first, and the birefringence is their spread.", "Tensors have x along a and y in the plane of a and b, and a Born tensor is that of the atom at its site's listed position, with a row for each direction of the field. An element's sites are numbered in the structure's order.", "The listed frequencies are harmonic, at Γ and transverse, with each degenerate set given once. Stability away from Γ wasn't calculated.", "The static permittivity is for a cell that keeps its shape, so it leaves out any part from a piezoelectric strain.", "The values leave out spin–orbit coupling.", "The remaining notes are on the crystal's structure and ground state.", "In our tests on oxides, the gap in r²SCAN with a U missed measured ones by 0.5 eV on average, and was about as often too wide as too narrow.", "r²SCAN+U can choose the wrong magnetic order, or give one to a crystal that really has none."], "structure": {"cell": {"a": 5.333, "c": 14.326}, "sites": [["Sc", "3a", 0, 0, 0], ["Sc", "3a", 0, 0, 0.4956], ["Hf", "3a", 0, 0, 0.2076], ["V", "3a", 0, 0, 0.7025], ["O", "9b", 0.0061, 0.7091, 0.1052], ["O", "9b", 0.0312, 0.3581, 0.2695]], "relaxed_in": "r²SCAN+U (U = 1 eV on V)", "starting_structure": "a calculated one from the Alexandria database"}, "values": {"static_permittivity": 15.2, "electronic_permittivity": 4.38, "ionic_permittivity": 10.8, "refractive_index": 2.09, "principal_refractive_indices": [2.061, 2.11, 2.11], "birefringence": 0.05, "reflectance_below_the_gap": 0.125, "electronic_polarisability_Å3_per_formula_unit": 14.9, "static_permittivity_tensor": [[15.3, 0, 0], [0, 15.3, 0], [0, 0, 14.9]], "electronic_permittivity_tensor": [[4.45, 0, 0], [0, 4.45, 0], [0, 0, 4.25]], "born_charges_e": [{"site": "Sc1", "mean": 4.12, "tensor": [[4.22, -0.04, 0], [0.04, 4.22, 0], [0, 0, 3.91]]}, {"site": "Sc2", "mean": 3.92, "tensor": [[4.09, 0.17, 0], [-0.17, 4.09, 0], [0, 0, 3.58]]}, {"site": "Hf", "mean": 5.12, "tensor": [[5.23, 0.01, 0], [-0.01, 5.23, 0], [0, 0, 4.89]]}, {"site": "V", "mean": 1.63, "tensor": [[1.63, -0.01, 0], [0.01, 1.63, 0], [0, 0, 1.64]]}, {"site": "O1", "mean": -2.46, "tensor": [[-2.56, 0.42, -0.44], [0.42, -2.39, -0.41], [-0.45, -0.36, -2.42]]}, {"site": "O2", "mean": -2.47, "tensor": [[-2.36, 0.16, 0.62], [0.25, -2.8, -0.47], [0.82, -0.65, -2.25]]}], "infrared_active_frequencies_cm-1": [170, 199, 251, 258, 277, 304, 313, 338, 350, 355, 418, 432, 447, 475, 513, 558, 605, 671], "permittivity_that_each_adds": [0.24, 0.35, 0.23, 0.46, 0.6, 1.72, 0.51, 2.48, 0.16, 0.06, 2.24, 0.85, 0.11, 0.24, 0.29, 0.22, 0.02, 0.02], "other_optical_frequencies_cm-1": [], "highest_polar_longitudinal_frequency_cm-1": 711}, "ground_state": {"method": "r²SCAN+U", "program": "dft", "energy_above_hull_meV_per_atom": 47, "magnetic_order": "antiferromagnetic"}, "notes_on_the_results": {"notes": ["Of the 10.8 that the ions add to the mean permittivity, 2.48 comes from the vibration at 338 cm⁻¹ (kinetic energy 74% O, 13% V and 12% Sc), 2.24 from that at 418 cm⁻¹ (84% O and 13% Sc) and 1.72 from that at 304 cm⁻¹ (79% O and 14% Sc). The lowest vibration that adds 0.1 or more is at 170 cm⁻¹ (39% Hf, 36% Sc and 17% V), and adds 0.24. The polar vibrations' mean frequency, weighted by what each adds and taken over inverse squares, is 323 cm⁻¹.", "The lowest optical vibration's kinetic energy is 39% Hf, 36% Sc and 17% V, and the highest one's 100% O.", "For comparison, the crystal was relaxed again and calculated wholly in PBEsol, with a U of 2.4 eV on V. Its volume there is 1.4% smaller. Its gap on the k-mesh is then 1.82 eV. That gives a mean electronic permittivity of 5.45 and a static one of 16.8, with the lowest vibration at 166 cm⁻¹. That relaxation, and any run in PBEsol with phonons or Berry phases, count in this record's times, but not in its values."]}, "run_times": {"this_property": ["r²SCAN+U finite-difference Γ-point phonons with their ground state (20 atoms, 64 k-points, spin-polarised): 49 min on 16 vCPUs (Intel Xeon).", "r²SCAN+U single point with Berry-phase polarisation, 61 runs (20 atoms, 120 k-points, spin-polarised): 36 s to 4.4 min each on 16 vCPUs, summing to 62 min.", "HSE06 single point (20 atoms, 18 k-points, spin-polarised): 1.9 min on 16 vCPUs (Intel Xeon).", "HSE06 DFPT permittivity and Born charges with their ground state (20 atoms, 18 k-points, further k-points of its own for the field's response, spin-polarised): 8.8 min on 16 vCPUs (Intel Xeon).", "PBEsol+U single point (20 atoms, 36 k-points, spin-polarised): 51 s on 4 vCPUs (Intel Xeon).", "PBEsol+U single point (20 atoms, 168 k-points, spin-polarised): 20 s on 16 vCPUs (Intel Xeon).", "PBEsol+U relaxation (20 atoms, 36 k-points, spin-polarised, 6 steps): 20 s on 16 vCPUs (Intel Xeon).", "PBEsol+U single point with band energies, 3 runs (20 atoms, 168 k-points, spin-polarised): from 22 s (bands at 15 k-points) to 73 s (bands at 67 k-points) on 16 vCPUs (Intel Xeon), summing to 2.8 min.", "PBEsol+U DFPT Γ-point phonons, permittivity and Born charges with their ground state (20 atoms, 64 k-points, further k-points of its own for the field's response, spin-polarised): 3.4 min on 16 vCPUs (Intel Xeon).", "Together these used 34 vCPU-hours."]}}